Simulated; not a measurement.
{"formula": "Ag5Al", "space_group": "Pmmn", "property": "relaxed structure and formation energy", "method": {"name": "r²SCAN", "program": "dft", "known_error": "On alloys and other crystals with few anions or none in our tests, it missed measured formation enthalpies by 0.05 eV per atom and volumes by 1.5% on average. Its competing phases and elements may have used any of our builds. Put on one zero, their energies agreed within 0.13 meV per atom in nine of ten, but about one magnetic run in fifty ended in another state."}, "notes": ["A learned potential took the relaxation's first steps, and DFT finished it. No distortion of lower symmetry was looked for, except any that an order of spins or orbitals brings, so the crystal may be unstable against one.", "The hull is built from a list of measured and predicted phases of these elements, in the same method. Most of those were relaxed by a learned potential and then loosely by DFT, which in a few left the potential's cell as it was.", "In our tests the cohesive energies of 22 transition metals missed by 0.4 eV per atom on average, and a compound carries its elements' errors in proportion.", "The states at the Fermi level are averaged over about 0.1 eV.", "A label such as Ag1 counts that element's sites, in the structure's order.", "The formation energy is relative to fcc Ag and fcc Al.", "Our list of phases has no other structure of this formula, so none was compared."], "values": {"formation_energy_eV_per_atom": -0.022, "energy_above_hull_meV_per_atom": 30, "cohesive_energy_eV_per_atom": 3.01, "band_gap_eV": 0.0, "states_at_fermi_level_per_eV_per_atom": 0.31, "unenhanced_sommerfeld_coefficient_mJ_per_K2_per_mol_of_atoms": 0.72, "density_g_per_cm3": 9.29, "volume_Å3_per_atom": 16.87, "magnetic_order": "none", "dimensions_of_bonding": 3, "is_polar": false, "nearest_neighbours_Å": {"Ag–Ag": 2.82, "Ag–Al": 2.86}, "neighbours": {"Ag1": "2 Al at 2.86 and 2.91 Å and 10 Ag (4 at 2.87, 4 at 2.88 and 2 at 2.92 Å) [cuboctahedron]", "Ag2": "9 Ag at 2.85 to 2.93 Å and 3 Al (2 at 2.86 and 1 at 2.89 Å) [cuboctahedron]", "Ag3": "10 Ag at 2.82 to 2.93 Å and 2 Al at 2.86 Å [cuboctahedron]", "Al": "12 Ag (9 at 2.86, 2 at 2.89 and 1 at 2.91 Å) [cuboctahedron]"}, "lowest_mixture_of_other_formulas": [{"formula": "Ag4Al", "space_group": "P2_13", "share_of_atoms": 0.833, "formation_energy_eV_per_atom": -0.062, "structure_is_by_analogy": true}, {"formula": "Ag", "share_of_atoms": 0.167}], "energy_above_that_mixture_meV_per_atom": 30}, "structure": {"origin_choice": 2, "cell": {"a": 4.051, "b": 8.653, "c": 5.775}, "sites": [["Ag", "2a", 0.25, 0.25, 0.1268], ["Ag", "4e", 0.25, 0.5836, 0.6217], ["Ag", "4e", 0.25, 0.5872, 0.1284], ["Al", "2a", 0.25, 0.25, 0.6225]], "relaxed_in": "r²SCAN", "before_relaxation": {"source": "a calculated one from the Alexandria database", "space_group": "Pmmn", "origin_choice": 2, "cell": {"a": 4.021, "b": 8.922, "c": 5.835}, "sites": [["Ag", "2a", 0.25, 0.25, 0.127], ["Ag", "4e", 0.25, 0.5845, 0.6212], ["Ag", "4e", 0.25, 0.5879, 0.1292], ["Al", "2a", 0.25, 0.25, 0.621]]}}, "notes_on_the_results": {"notes": ["The relaxed crystal is itself among the listed phases, one from Alexandria.", "No lower state came from starting with parallel or opposed spins."]}, "run_times": {"relaxation_and_ground_state": ["The learned potential PET-MAD, first guess at the structure, which DFT may not use (12 atoms): 9 s on 4 vCPUs (AMD EPYC).", "r²SCAN single point, 9 runs (12 atoms): from 14 s (168 k-points, light settings) to 51 s (168 k-points, spin-polarised, light settings) on 4 vCPUs (Intel Xeon), summing to 4.2 min.", "r²SCAN single point, 4 runs (24 atoms, spin-polarised, light settings): from 21 s (84 k-points) to 28 s (72 k-points) on 16 vCPUs (Intel Xeon), summing to 97 s.", "r²SCAN relaxation, 2 runs (12 atoms, 6 steps): 8 s (210 k-points) and 19 s (432 k-points) on 16 vCPUs (Intel Xeon).", "r²SCAN single point with band energies (12 atoms, 210 k-points, bands at 209 k-points): 63 s on 16 vCPUs (Intel Xeon).", "Together these used 67 vCPU-minutes."]}}